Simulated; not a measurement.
{"formula": "TeSO4", "space_group": "C2/c", "property": "phonon spectrum", "method": {"name": "harmonic phonons by finite displacements in r²SCAN+rVV10", "program": "Our DFT code for the forces and phonopy 4.13 for the interpolation, with our own scripts for the force constants and sums", "known_error": "In our tests of r²SCAN, 11 of 136 crystals with a measured structure had an imaginary mode, and in 7 crystals whose lowest mode was at 20i to 73i cm⁻¹, VASP's lay within 9 cm⁻¹ of it."}, "notes": ["The force constants are from frozen waves at 6 distinct wavevectors, on a superlattice that is at least 10 Å across.", "The LO–TO splitting is from Born charges and ε∞ found by perturbation theory in our DFT code with r²SCAN.", "The optical frequencies at Γ are without the shift of the longitudinal modes.", "The zone's boundary is listed only where a wave doubles the cell.", "The dispersion's lines are in the reciprocal axes of the conventional cell, and run from Γ up to the wave that doubles the primitive cell. A point with * is interpolated, which is least sure for the lowest branches, and can make a real mode imaginary. At ζ = 0 the longitudinal modes have their shift for that direction.", "A negative frequency is an imaginary one.", "Wavevectors q are in the reciprocal axes of the conventional cell. After ≡ comes the shortest equivalent one.", "The values leave out spin–orbit coupling.", "The remaining notes are on the crystal's structure and ground state.", "The gap in r²SCAN+rVV10 is typically 20 to 30% too narrow, by our tests."], "caution": "Some of these results are doubtful; see the notes after them.", "structure": {"cell": {"a": 7.769, "b": 12.045, "c": 5.235, "beta": 113.85}, "sites": [["Te", "4e", 0, 0.0704, 0.25], ["S", "4e", 0, 0.3994, 0.25], ["O", "8f", 0.091, 0.3349, 0.5028], ["O", "8f", 0.1564, 0.0345, 0.6704]], "relaxed_in": "r²SCAN+rVV10", "starting_structure": "a calculated one from the Alexandria database"}, "values": {"has_imaginary_modes": true, "most_imaginary_frequency_cm-1": -35, "most_imaginary_at": "q = (1, 0, 0) ≡ (0, 1, 0)", "highest_frequency_cm-1": 1306, "optical_frequencies_at_gamma_cm-1": [-29, 54, 69, 72, 82, 82, 95, 109, 117, 122, 135, 160, 179, 203, 238, 252, 253, 276, 351, 355, 462, 495, 496, 526, 534, 581, 646, 688, 712, 1138, 1142, 1278, 1286], "highest_longitudinal_frequency_at_gamma_cm-1": 1306, "frequencies_at_zone_boundary_cm-1": {"q = (1, 0, 0) ≡ (0, 1, 0)": [-35, -10, 19, 41, 55, 64, 80, 81, 87, 88, 112, 117, 131, 132, 155, 175, 207, 238, 252, 259, 272, 351, 355, 465, 496, 497, 532, 541, 582, 647, 690, 729, 1144, 1144, 1279, 1285], "q = (1/2, 1/2, 0)": [5, 32, 48, 52, 54, 57, 68, 79, 90, 95, 112, 117, 131, 134, 162, 188, 202, 239, 245, 254, 285, 355, 362, 456, 495, 497, 529, 532, 619, 654, 688, 711, 1140, 1141, 1284, 1291], "q = (1/2, 1/2, 1/2)": [14, 34, 37, 50, 72, 73, 79, 81, 89, 92, 114, 116, 116, 122, 184, 185, 219, 220, 248, 252, 320, 321, 447, 448, 506, 508, 527, 531, 666, 666, 684, 699, 1138, 1140, 1291, 1296], "q = (1, 0, 1/2) ≡ (0, 1, 1/2)": [16, 16, 50, 50, 62, 62, 89, 89, 92, 92, 113, 113, 120, 120, 174, 174, 219, 219, 260, 260, 316, 316, 455, 455, 504, 504, 537, 537, 657, 657, 684, 684, 1139, 1139, 1295, 1295], "q = (0, 0, 1/2)": [43, 43, 54, 54, 64, 64, 75, 75, 92, 92, 114, 114, 122, 122, 176, 176, 219, 219, 260, 260, 316, 316, 460, 460, 510, 510, 531, 531, 657, 657, 681, 681, 1139, 1139, 1298, 1298]}, "dispersion_cm-1": {"(ζ, 0, 0)": {"ζ = 0": [-29, 0, 0, 0, 55, 72, 73, 82, 83, 95, 110, 117, 122, 135, 160, 179, 203, 238, 252, 276, 281, 355, 365, 462, 495, 496, 526, 534, 627, 646, 688, 712, 1138, 1142, 1286, 1292], "ζ = 1/2*": [10, 27, 46, 54, 54, 57, 72, 77, 90, 94, 112, 116, 133, 133, 162, 188, 202, 239, 244, 254, 285, 357, 361, 456, 495, 497, 530, 531, 620, 653, 688, 710, 1140, 1141, 1284, 1292], "ζ = 1": [-35, -10, 19, 41, 55, 64, 80, 81, 87, 88, 112, 117, 131, 132, 155, 175, 207, 238, 252, 259, 272, 351, 355, 465, 496, 497, 532, 541, 582, 647, 690, 729, 1144, 1144, 1279, 1285]}, "(0, ζ, 0)": {"ζ = 0": [-29, 0, 0, 0, 54, 69, 72, 83, 83, 95, 109, 117, 124, 135, 160, 179, 203, 238, 252, 253, 276, 351, 359, 465, 495, 496, 534, 543, 581, 646, 688, 730, 1142, 1147, 1278, 1286], "ζ = 1/2*": [-35, -11, 13, 28, 59, 64, 77, 78, 85, 94, 111, 116, 127, 134, 158, 177, 205, 238, 252, 255, 275, 351, 357, 465, 496, 496, 533, 542, 582, 646, 689, 730, 1143, 1146, 1278, 1285], "ζ = 2/3*": [-36, -12, 17, 35, 58, 64, 78, 79, 86, 92, 111, 116, 129, 134, 156, 176, 206, 238, 252, 257, 274, 351, 356, 465, 496, 497, 533, 542, 582, 647, 689, 729, 1143, 1145, 1278, 1285], "ζ = 1": [-35, -10, 19, 41, 55, 64, 80, 81, 87, 88, 112, 117, 131, 132, 155, 175, 207, 238, 252, 259, 272, 351, 355, 465, 496, 497, 532, 541, 582, 647, 690, 729, 1144, 1144, 1279, 1285]}, "(0, 0, ζ)": {"ζ = 0": [-29, 0, 0, 0, 55, 72, 72, 82, 83, 95, 110, 117, 122, 135, 169, 179, 203, 238, 252, 253, 276, 355, 462, 495, 496, 511, 526, 534, 600, 646, 688, 712, 1138, 1142, 1286, 1304], "ζ = 1/4*": [-13, 19, 33, 45, 63, 67, 80, 82, 84, 103, 114, 116, 121, 130, 150, 182, 208, 235, 254, 270, 282, 341, 458, 471, 498, 523, 529, 532, 623, 651, 684, 705, 1139, 1141, 1290, 1303], "ζ = 1/2": [43, 43, 54, 54, 64, 64, 75, 75, 92, 92, 114, 114, 122, 122, 176, 176, 219, 219, 260, 260, 316, 316, 460, 460, 510, 510, 531, 531, 657, 657, 681, 681, 1139, 1139, 1298, 1298]}}, "density_of_states": {"bin_width_cm-1": 100, "percent_of_modes": [26, 17, 13, 5, 7, 9, 9, 2, 0, 0, 0, 6, 5, 0], "percent_imaginary": 1.6}, "mean_frequency_cm-1": null, "zero_point_energy_meV_per_atom": null, "vibrational_entropy_J_per_K_mol_atoms": null, "isochoric_heat_capacity_J_per_K_mol_atoms": null}, "ground_state": {"method": "r²SCAN+rVV10", "program": "our DFT code", "energy_above_hull_meV_per_atom": 163, "magnetic_order": "none"}, "notes_on_the_results": {"notes": ["There are imaginary modes at 2 of the 6 wavevectors that were calculated. The lowest calculated mode is 35i cm⁻¹ at the zone-boundary point q = (1, 0, 0) ≡ (0, 1, 0). It has 47% of its kinetic energy on O, 30% on S and 23% on Te. O moves furthest. So the crystal would distort at 0 K, unless zero-point motion prevents it. Heat can make such a structure stable, which harmonic phonons can't show.", "The sums over the modes don't count as values, since they need every mode to be real. With every imaginary mode, which is 1.6% of all, taken as a real one of the same size, the sums over the zone give a mean frequency of 375 cm⁻¹, a zero-point energy of 69.8 meV per atom, and at 298 K an entropy of 27.9 and a heat capacity of 18.7 J/(K·mol of atoms). The lowest gap in the spectrum runs from 103 to 109 cm⁻¹.", "The remaining notes are on the crystal's structure and ground state.", "Another structure of this formula, one built by analogy with a form of TeSeO₄, in space group Ima2, whose strongest bonds, judged by their lengths, form a three-dimensional network, lies 72 meV per atom below the crystal."]}, "run_times": {"this_property": ["Our DFT code, r²SCAN+rVV10 single point (12 atoms, 96 k-points): 12 s on 4 vCPUs (Intel Xeon).", "Our DFT code, r²SCAN+rVV10 single point, 84 runs: from 4 s (12 atoms, 96 k-points) to 41 s (24 atoms, 48 k-points) on 16 vCPUs, summing to 19 min.", "Our DFT code, r²SCAN DFPT permittivity and Born charges with their ground state (12 atoms, 75 k-points, further k-points of its own for the field's response): 21 s on 16 vCPUs (Intel Xeon).", "phonopy, phonon spectrum and thermal properties from given force constants (12 atoms): 3 s on 4 vCPUs (AMD EPYC).", "phonopy, phonon density of states from given force constants (12 atoms): 2 s on 4 vCPUs (AMD EPYC).", "phonopy, phonon dispersion from given force constants (12 atoms): 1 s on 4 vCPUs (AMD EPYC).", "Together these used 5.2 vCPU-hours."]}}